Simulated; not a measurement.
{"formula": "CdGa4Sb4S", "space_group": "R3m", "property": "surface energy and band edges", "of": {"face": "(1 0 -1 1)", "terminations": ["half a plane of Cd, with Sb at 0.20 Å beneath it as cut", "half a plane of Cd, with Sb at 0.54 Å beneath it as cut"]}, "method": {"name": "r²SCAN+rVV10 on a slab", "program": "dft"}, "notes": ["The cut leaves half of one plane on each side, and a face that ends in a whole plane can have very different values.", "The cut breaks 6.7 Ga–Sb (2.63 Å), 2.0 Cd–S (2.63 Å) and 0.7 Cd–Sb (2.77 Å) bonds per nm², for the two new faces together.", "The slab's two sides differ, so its energy and stress are their means, and any pair of numbers is in the order of the terminations.", "The slab is bare and stoichiometric. A learned potential (PET-OMat) chose its cut.", "The values leave out spin–orbit coupling.", "The remaining notes are on the crystal's structure and ground state.", "The ground state's two gaps alone don't show whether spin–orbit coupling has inverted the bands.", "With spin–orbit coupling a gap in r²SCAN+rVV10 is usually too narrow, unless the bands are inverted, so it needn't be nearer the real one than the gap without."], "caution": "Some of these results are doubtful; see the notes after them.", "structure": {"cell": {"a": 4.289, "c": 52.38}, "sites": [["Cd", "3a", 0, 0, 0], ["Ga", "3a", 0, 0, 0.1961], ["Ga", "3a", 0, 0, 0.3946], ["Ga", "3a", 0, 0, 0.5969], ["Ga", "3a", 0, 0, 0.7952], ["Sb", "3a", 0, 0, 0.1455], ["Sb", "3a", 0, 0, 0.5463], ["Sb", "3a", 0, 0, 0.7446], ["Sb", "3a", 0, 0, 0.9471], ["S", "3a", 0, 0, 0.3504]], "relaxed_in": "r²SCAN+rVV10", "starting_structure": "a calculated one, made by putting other elements into a structure from the Materials Project or the Crystallography Open Database and relaxing it with the learned potential PET-OMat", "slab": {"atoms": 100, "thickness_A": 18.5, "surface_cell": {"a": 8.58, "b": 17.63, "gamma": 97.0}}}, "values": {"mean_surface_energy_J_per_m2": null, "ionisation_energy_eV": null, "electron_affinity_eV": null}, "ground_state": {"method": "r²SCAN+rVV10", "program": "dft", "energy_above_hull_meV_per_atom": 8, "magnetic_order": "none"}, "notes_on_the_results": {"notes": ["As cut, the slab seems to have an electric field inside, from a polar cut or from charge that passes between its sides, and it wasn't relaxed. Another termination of this face needn't have one. Such a field tilts a slab's levels, and makes its energy depend on its thickness. So its figures are unreliable, and none is given as a value.", "The remaining notes are on the crystal's structure and ground state.", "In r²SCAN+rVV10, a gap as narrow as this crystal's is often half the real one, or less."], "on_the_method": {"known_error": "None applies, since it gives no value."}}, "run_times": {"this_property": ["The learned potential PET-OMat, first guess at the structure, which DFT may not use (10 atoms): 7 s on 4 vCPUs (Intel Xeon).", "The learned potential PET-OMat, screening and relaxations of candidate slabs, 5 runs (at most 128 atoms): from 20 s (1 face) to 6.9 min (14 faces) on 16 vCPUs (AMD EPYC), summing to 12 min.", "r²SCAN+rVV10 relaxation in a fixed cell, 6 runs (cell with vacuum): from 77 s (50 atoms, 6 k-points, 4 steps) to 8.1 min (100 atoms, 9 k-points, 4 steps) on 16 vCPUs (AMD EPYC), summing to 21 min.", "r²SCAN+rVV10 relaxation in a fixed cell (160 atoms, 9 k-points, cell with vacuum, 6 steps): 12 min on 32 vCPUs (AMD EPYC).", "r²SCAN+rVV10 single point, 32 runs: from 10 s (10 atoms, 112 k-points) to 20 min (100 atoms, 28 k-points, cell with vacuum) on 16 vCPUs, summing to 1.9 h.", "r²SCAN+rVV10 single point, 3 runs (10 atoms): from 57 s (98 k-points) to 1.9 min (140 k-points) on 4 vCPUs (Intel Xeon), summing to 4.0 min.", "r²SCAN+rVV10 single point, 2 runs (160 atoms, 13 k-points, cell with vacuum): 8.6 to 11 min each on 32 vCPUs (AMD EPYC).", "r²SCAN+rVV10 single point with band energies, 2 runs (80 atoms, cell with vacuum): 4.1 min (7 k-points, bands at 15 k-points) and 4.8 min (8 k-points, bands at 17 k-points) on 16 vCPUs (AMD EPYC).", "r²SCAN+rVV10 single point with band energies, 2 runs (10 atoms, bands at 1 k-point): 23 s (64 k-points) and 28 s (100 k-points) on 4 vCPUs (Intel Xeon).", "r²SCAN+rVV10 single point with band energies (160 atoms, 13 k-points, bands at 15 k-points, cell with vacuum): 19 min on 32 vCPUs (AMD EPYC).", "HSE06 single point with band energies (10 atoms, 64 k-points, bands at 2 k-points): 46 s on 16 vCPUs (AMD EPYC).", "HSE06 single point (50 atoms, 3 k-points, cell with vacuum): 26 min on 16 vCPUs (AMD EPYC).", "HSE06 single point (50 atoms, 4 k-points, cell with vacuum): 35 min on 32 vCPUs (AMD EPYC).", "Together these used 94 vCPU-hours.", "These runs were for 10 cuts of its faces together."]}}